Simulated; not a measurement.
{"formula": "La8CoPt2", "space_group": "C2/m", "property": "magnetic ground state among collinear orders", "method": {"name": "r²SCAN", "program": "dft", "known_error": "On metals of V to Ni other than oxides and halides in our tests, it told rightly whether a magnet has a net moment or is an antiferromagnet in 82 of 96, made strong magnets' net moments 14% too large on average, and gave moments to 13 of 22 that have no magnetic order. Its competing phases and elements may have used any of our builds. Put on one zero, their energies agreed within 0.13 meV per atom in nine of ten, but about one magnetic run in fifty ended in another state."}, "notes": ["The moments are spins alone, and a site's is that within a sphere whose radius is about 0.4 of its atom's shortest bond.", "A label such as La2 counts that element's sites, in the structure's order.", "The values with spin–orbit coupling rest on a further run, with no atom moved and the spins started along c. All the others leave it out.", "The polarisation is averaged over about 0.1 eV.", "Moments that are too large can reverse the polarisation's sign, as they do in iron.", "r²SCAN puts the magnetic metals Cr, Fe and Co too low in energy beside many of their compounds, so one that has been made can seem unstable, most of all where that element is among its competing phases.", "In our tests r²SCAN made most magnetic metals' net moments too large, a few by over half. A weak moment can be several times too large, and even a large one may not be real."], "caution": "Some of these results are doubtful; see the notes after them.", "values": {"magnetic_order": "ferrimagnetic", "kind_of_order_is_decided_in_this_method": true, "net_moment_μB_per_formula_unit": 0.72, "magnetisation_T": 0.024, "site_moments_μB": {"La2": 0.1, "La3": -0.09, "Co": 0.16}, "spin_polarisation_at_fermi_level_percent": 15, "with_spin_orbit": {"net_spin_moment_μB_per_formula_unit": 0.7}, "without_it_on_the_same_k_points": {"net_spin_moment_μB_per_formula_unit": 0.71}, "list_of_orders": [{"order": "parallel spins (no moment on Co)", "energy_meV_per_magnetic_atom": 0}, {"order": "weak moments (0.1 μB on Co)", "energy_meV_per_magnetic_atom": 0.9}, {"order": "no moments", "energy_meV_per_magnetic_atom": 8.0}]}, "structure": {"cell": {"a": 19.282, "b": 3.966, "c": 9.25, "beta": 94.01}, "sites": [["La", "4i", 0.0946, 0, 0.5405], ["La", "4i", 0.1561, 0, 0.9763], ["La", "4i", 0.2784, 0, 0.6635], ["La", "4i", 0.4912, 0, 0.8094], ["Co", "2a", 0, 0, 0], ["Pt", "4i", 0.3315, 0, 0.2636]], "relaxed_in": "r²SCAN", "starting_structure": "a calculated one from the Alexandria database"}, "ground_state": {"method": "r²SCAN", "program": "dft", "energy_above_hull_meV_per_atom": 50}, "notes_on_the_results": {"notes": ["By their coarse meshes of k-points, the list's energies can be several meV off.", "Spins are parallel out to 3.72 Å, and opposed in all of the La2–La3 pairs at 3.86 Å and in none of the Co–Co pairs at 3.97 Å. DFT often gives a metal weak moments that the real one lacks, so this one's may not be real.", "This is the lowest state found from 11 collinear starts. The list's distances and energies, per magnetic atom, are from rougher runs with fewer k-points, on the structure relaxed from parallel spins. With the two compared states relaxed and with the full k-points, the best other state whose large spins aren't parallel, which has no moments, lies 8.7 meV per magnetic atom higher. The atoms that count as magnetic here are half of the La and all of the Co."]}}